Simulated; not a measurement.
{"formula": "Sc4Zn", "space_group": "I4/mmm", "property": "electric field gradients and quadrupole couplings", "method": {"name": "r²SCAN", "program": "dft", "known_error": "In our tests on 74 crystals, none a known magnet or with a U, 83 quadrupole couplings lay typically 10% from the measured ones, but small ones can be far off, and in four salts with nearly degenerate d orbitals Fe's Mössbauer splittings were mostly 1.6 to 3 times too large."}, "notes": ["The gradients are for atoms at rest. Vzz is the tensor's principal value of largest size. A coupling is the size of eQVzz/h, for the isotope's tabulated quadrupole moment Q (Stone, IAEA, INDC(NDS)-0833, 2021). A site's number counts its element's sites in the structure's order.", "The gradients are those of the magnetic state, whose order, uneven filling of the orbitals or slight distortion can give a site a gradient or an asymmetry that the structure's symmetry forbids. Where it makes a site's atoms differ, the largest is given. An NQR line leaves out the hyperfine field of that order, which would split it.", "The remaining notes are on the crystal's structure and ground state.", "r²SCAN can give a metal moments that are too large, or that the real one lacks, and can choose the wrong order."], "caution": "Some of these results are doubtful; see the notes after them.", "values": {"sites": {"Sc1": {"Vzz_1e21_V_per_m2": -0.1, "asymmetry": 0.0, "Vzz_axis": "along c", "isotope": "45Sc", "quadrupole_coupling_size_MHz": 0.523, "highest_NQR_line_MHz": 0.112}, "Sc2": {"Vzz_1e21_V_per_m2": -0.22, "asymmetry": 0.0, "Vzz_axis": "along c", "isotope": "45Sc", "quadrupole_coupling_size_MHz": 1.17, "highest_NQR_line_MHz": 0.25}, "Zn": {"Vzz_1e21_V_per_m2": -1.04, "asymmetry": 0.0, "isotope": "67Zn", "quadrupole_coupling_size_MHz": 3.06, "highest_NQR_line_MHz": 0.919}}}, "structure": {"cell": {"a": 3.308, "c": 20.713}, "sites": [["Sc", "4e", 0, 0, 0.193], ["Sc", "4e", 0, 0, 0.4177], ["Zn", "2a", 0, 0, 0]], "relaxed_in": "r²SCAN", "starting_structure": "a calculated one from the Alexandria database"}, "ground_state": {"method": "r²SCAN", "program": "dft", "energy_above_hull_meV_per_atom": 56, "magnetic_order": "ferromagnetic", "kind_of_order_is_decided_in_this_method": false}, "notes_on_the_results": {"notes": ["At Zn, a coarser mesh of k-points may change the gradient by up to a quarter, or by 0.04 × 10²¹ V/m² where it is small.", "The remaining notes are on the crystal's structure and ground state.", "The magnetic order is undecided, since the lowest states are too close to rank with confidence."]}, "run_times": {"this_property": ["r²SCAN single point with electric field gradients (5 atoms, 3,888 k-points, spin-polarised): 39 s on 16 vCPUs (AMD EPYC).", "r²SCAN single point with electric field gradients (5 atoms, 1,600 k-points, spin-polarised): 76 s on 4 vCPUs (AMD EPYC).", "Together these used 15 vCPU-minutes."]}}